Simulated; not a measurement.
{"formula": "Y3Pd3InAl2", "space_group": "Amm2", "property": "surface energy and work function", "of": {"face": "(1 3 1)", "terminations": ["Al, with Pd at 0.10 Å beneath it as cut", "2 Pd, with 2 Y at 0.21 Å beneath it as cut"]}, "method": {"name": "r²SCAN on a slab", "program": "dft", "known_error": "In our r²SCAN tests, work functions were 0.2 eV too low on average and up to 0.7 (37 faces of 16 crystals), and five elements' mean surface energies within 21% of measurement; compounds' are untested."}, "notes": ["The surface stress is rough: in our test on one face of a metal, it went from 0.8 to 1.9 N/m with the mesh and the thickness.", "The slab's two sides differ, so its energy and stress are their means, and any pair of numbers is in the order of the terminations.", "The slab is bare and stoichiometric. A learned potential (PET-OMat) chose its cut and starting positions, from which r²SCAN relaxed it, with its middle held. A reconstruction may have been missed, and no other thickness was tried."], "structure": {"cell": {"a": 3.949, "b": 12.589, "c": 7.431}, "sites": [["Y", "2a", 0, 0, 0], ["Y", "4d", 0, 0.2087, 0.3821], ["Pd", "2a", 0, 0, 0.6106], ["Pd", "4e", 0.5, 0.1713, 0.082], ["In", "2b", 0.5, 0, 0.3436], ["Al", "4e", 0.5, 0.1208, 0.7114]], "relaxed_in": "r²SCAN", "starting_structure": "a calculated one, made by putting other elements into a structure from the Materials Project or the Crystallography Open Database and relaxing it with the learned potential PET-OMat", "slab": {"atoms": 36, "thickness_A": 10.7, "surface_cell": {"a": 8.31, "b": 8.42, "gamma": 99.9}}}, "values": {"mean_surface_energy_J_per_m2": 1.22, "work_function_eV": [4.03, 3.57], "mean_tensile_surface_stress_averaged_over_directions_N_per_m": 1.2, "outer_atoms_move_out_from_slab_middle_A": [{"Al": -0.16}, {"Pd": -0.19}]}, "ground_state": {"method": "r²SCAN", "program": "dft", "energy_above_hull_meV_per_atom": 12, "magnetic_order": "none"}, "notes_on_the_results": {"notes": ["The cut breaks 10.2 Y–Pd (2.90 to 3.13 Å), 8.7 Y–Al (3.18 to 3.33 Å), 4.4 Pd–Al (2.60 to 2.79 Å), 4.4 Y–In (3.23 to 3.30 Å), 2.9 Pd–In (2.80 to 2.90 Å), 1.5 Al–Al (3.04 Å) and 1.5 In–Al (3.13 Å) bonds per nm², for the two new faces together."]}, "run_times": {"this_property": ["The learned potential PET-OMat, first guess at the structure, which DFT may not use (9 atoms): 7 s on 4 vCPUs (Intel Xeon).", "The learned potential PET-OMat, screening and relaxations of candidate slabs, 3 runs (at most 112 atoms): from 40 s (1 face) to 4.2 min (12 faces) on 16 vCPUs, summing to 5.5 min.", "r²SCAN relaxation in a fixed cell, 6 runs (cell with vacuum, 5 steps): from 20 s (18 atoms, 50 k-points) to 95 s (36 atoms, 30 k-points) on 16 vCPUs, summing to 4.3 min.", "r²SCAN single point, 11 runs: from 19 s (9 atoms, 1,232 k-points) to 1.9 min (18 atoms, 112 k-points, cell with vacuum) on 16 vCPUs, summing to 11 min.", "Together these used 5.5 vCPU-hours.", "These runs were for 6 cuts of its faces together."]}}